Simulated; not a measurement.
{"defect": "one of the stack's own Si–Si bonds", "passivant": "2 F", "place": "0.7 Å into the Si₀.₂₅Ge₀.₇₅ from interface 2, relaxed Si₀.₂₅Ge₀.₇₅(001) under SiO₂", "stack": "SiO₂ on relaxed Si₀.₂₅Ge₀.₇₅(001)", "series": ["the passivants of one bond (at Si2–Si7, one of the stack's own Si–Si bonds) in a stack of SiO₂ on relaxed Si₀.₂₅Ge₀.₇₅(001), by the passivant"], "model": "The clean cell has 212 atoms and is 11.2 × 11.2 Å in the plane. It repeats 18 Å of Si₀.₂₅Ge₀.₇₅ and 12 Å of amorphous SiO₂, with no vacuum. In the plane the Si₀.₂₅Ge₀.₇₅ has r²SCAN's lattice constant (a = 5.611 Å). The alloy is ordered, but its atoms that bond to the film's anions are all Si, and those that bear H are Ge. Its band edges are those of a 16-atom cell of another order, which in r²SCAN lay within 0.06 eV (about 10% of the gap) of the mean of six random 64-atom ones. The film is one small, fully bonded network of about 2.2 g/cm³, which stands in for the glass. The channel's atoms with one, two and three bonds to O number 5, 2 and 1 at interface 1, and 4, 3 and 2 at interface 2. The cell has the bonds of a model of SiO₂ on relaxed Si₀.₅Ge₀.₅(001). That is one of 48 networks that were annealed by switching bonds under a model of springs, with four H atoms on chosen sorts of site. The learned potential PET-MAD relaxed the lowest, and r²SCAN chose among eight for a low energy, a clean gap, a small field in the channel and a usual density. The cell was aged until 47 anneals and pushes with PET-MAD proposed nothing that r²SCAN put 0.01 eV lower. r²SCAN then relaxed its atoms and its period. A real interface has many local structures, and this is only one. The alloy's order has two planes of pure Ge and two of half Ge in turn, which a trend with depth will follow.", "method": "Plane-wave PAW DFT in our DFT code, with waves that fade out about a cutoff of 510 eV and end at 561, the one k-point (¼, ¼, ¼) and 0.01 eV of Gaussian smearing. The meta-GGA r²SCAN and the screened hybrid HSE06 each relaxed all the atoms, at a fixed lattice. The learned potential PET-MAD, which knows no charge, relaxed 44 starts of the bare defect and 54 with the passivant, and proposed their forms. Rough neutral single points, and then the relaxed states' orbitals, suggested which charges could be stable with the Fermi level between about -1.6 and 2.5 eV on HSE06's scale below. No charge past ±4 was tried, nor past ±2 in a cell that differs from the clean one only by an O atom or an added H. r²SCAN relaxed the likeliest forms, and any that were built by rule, with the charge +2, +1, 0, −1 or −2 when bare and +2, +1 or 0 with the passivant. In each charge that the bare defect or the passivated one held, it also relaxed any new form among the lowest two that another learned potential found from those forms and 32 or more distortions. For the bare and the passivated defect that search had two rounds, whose starts and forms are counted together, repeats included. The second had more and other distortions, and handed up to twice as many forms to r²SCAN. HSE06 relaxed the lowest of them, and further starts. Each charge's lowest state was then solved again with a free spin and a search for lower electronic states. A charge counts only if it stays at the defect, and its periodic images are removed by this study's own solution of Komsa and Pasquarello's model for layered dielectrics. The single points are only of the charges that HSE06 holds. So small a cell can't show a shallow level. A layer's band edges are calculated apart, in the same functional on a k-mesh, and lined up by the potential at its inner atoms. They are the bulk material's, and lack a thin layer's confinement, though a monolayer's are those of the lone sheet. A crystal's have r²SCAN's shift from spin–orbit coupling, which nothing else has, and a glass's lie in the tails of its bands. No energy has vibrations or temperature.", "known_errors": "Against 10 measured activation energies of H₂'s reaction with dangling bonds and of the H's loss, with zero-point terms, HSE06 was 0.35 eV off on average (16% of their size). That missed our marks, but beat predicting no change between like cases. The others' mean misses were: HISS 0.36 eV (17%), r²SCAN 0.39 eV (18%). At the Si and Ge of a channel, its barriers counted from H₂ in the gas were on average 0.33 eV too low (21%), and its energies to free an H atom 0.48 eV too high (18%). Some of the measured barriers count from H₂ dissolved in the oxide, which could move that first error by 0.1 eV (6%) either way. Those are all in Si, SiGe, SiC or SiO₂, and no other material's, passivant's or step's energy was checked. r²SCAN's anharmonic X–H stretches were on average 2.6% from 12 measured ones, some of them on free surfaces. That failed our check, as it did no better between like cases than predicting no change. Against 10 measured levels of dangling bonds at Si and SiC under SiO₂, HSE06 was 0.58 eV off on average (28% of the gap). That failed our check, as it did no better between like cases than predicting no change. On Si its +1/0 levels were on average 0.31 eV too low (28%), and its 0/−1 levels 0.13 eV too high (12%). On SiC those of a C adatom over a second-layer C, which may not be the measured centre, were 2.01 eV too high (62%). Against 46 measured levels of main-group defects in bulk crystals, placed in the middle of such stacks' channels, HSE06 gave a value for 43, and was 0.13 eV off on average (7% of the gap). That missed our marks, but beat predicting no change between like cases. Against 24 measured levels of transition metals placed likewise, HSE06 was 0.18 eV off on average (13% of the gap). That passed our check. Against 9 measured levels in insulators, which are less surely assigned, HSE06 gave a value for 7, and was 0.54 eV off on average (8% of the insulator's calculated gap), mostly too low. That missed our marks, but beat predicting no change between like cases. Against 36 measured valence offsets at insulators, HSE06 was 0.73 eV off on average (36% of their size), mostly too low. That missed our marks, but beat predicting no change between like cases. HSE06's isotropic hyperfine couplings were a median of 22% from 9 measured ones. That missed our marks, but beat predicting no change between like cases. This stack's HSE06 barrier for electrons from Si₀.₂₅Ge₀.₇₅ into amorphous SiO₂, as a mean over its interfaces, is 0.81 eV (26%) under one laboratory's measurement. A 4×4 k-mesh moved r²SCAN's formation energies of seven defects by up to 0.03 eV (about 1%) in a stack on Si that is 12 Å wide, and a Si vacancy's by 0.18 eV (about 5%) in one of 11 Å. The search for forms had one round unless the method says two, and it can miss a lower one, above all in a glass. After one round, a harder search put some charge over 0.1 eV lower in r²SCAN in 18 of 70 random defects, by 0.55 eV on average (19% of those formation energies) and up to 1.3. After two, a third round did so in 8 of 50 others, by 0.47 eV on average (23% of those formation energies) and up to 1.0. A state with fewer than two unpaired electrons had our DFT code's light search for lower electronic states, and its standard one lowered none of 180 such states. In 139 defects, VASP's r²SCAN levels on the same structures differed by 0.02 eV on average (0.8% of the first layer's HSE06 gap). In 73 cases drawn at random, a wider search from another seed found a passivated form over 0.1 eV lower in r²SCAN for 21, by up to 3.44 eV (74% of its binding energy). In 69 cases, VASP's r²SCAN binding energy on the same structures differed by 0.03 eV on average (0.5%).", "notes": ["The lone interstitial: In HSE06's charge +1 it brings the new bonds Ge53–F213 and Ge63–F213. In HSE06's charge −1 it brings the new bond Si68–F213.", "Bare: Other charges were tried only in r²SCAN, which gave none that HSE06 took up. This cell can't show a shallow level.", "With the passivant: At a level outside the gap of Si₀.₂₅Ge₀.₇₅, one of the two charges would in time give its carrier to those bands. It stays at the defect here, since this thin cell's gap is wider or its own atoms hold it."], "conventions": "Edges, levels and orbitals count from each functional's own valence edge of Si₀.₂₅Ge₀.₇₅, where that layer comes nearest to the bare defect, though a lone interstitial inside that layer counts from the edge at its own place. A built-in field makes that edge vary with depth, which moves any energy that changes the charge. A binding energy is what it takes to remove the passivant, and a reaction energy is negative where passivation gives energy off. An energy at an edge or at mid-gap has the Fermi level there in Si₀.₂₅Ge₀.₇₅, and each defect in its lowest held charge. Atoms keep their numbers in the clean stack, added ones follow those, and z runs across the layers. Each near atom is at its periodic image nearest the defect, so a bond may cross the cell's edge. An IAO charge is an atom's charge in our DFT code's intrinsic atomic orbitals.", "band_edges_eV": {"HSE06": {"Si₀.₂₅Ge₀.₇₅": {"valence": 0.0, "conduction": 0.83}, "amorphous SiO₂": {"valence": -4.38, "conduction": 3.09}}, "HISS": {"Si₀.₂₅Ge₀.₇₅": {"valence": 0.0, "conduction": 1.11}, "amorphous SiO₂": {"valence": -4.92, "conduction": 3.62}}, "TASK": {"Si₀.₂₅Ge₀.₇₅": {"valence": 0.0, "conduction": 0.82}, "amorphous SiO₂": {"valence": -4.14, "conduction": 4.36}}, "r²SCAN": {"Si₀.₂₅Ge₀.₇₅": {"valence": 0.0, "conduction": 0.48}, "amorphous SiO₂": {"valence": -3.74, "conduction": 2.62}}, "G₀W₀ from HSE06, in the bulk crystal, on HSE06's scale, with no like correction to the defect's levels": {"known_error": "G₀W₀'s edges aren't shown to be better than the hybrids'. It has no vertex terms or vibrations, its gap of Si is 1.41 eV, or 26% over the 1.12 measured at room temperature, and a start from r²SCAN made seven crystals' gaps 6 to 15% narrower.", "Si₀.₂₅Ge₀.₇₅": {"valence": -0.53, "conduction": 0.48}}}, "binding_energy_eV": {"against 2 free F atoms": {"with both in charge 0": {"HSE06": 9.16, "HISS": 9.47, "r²SCAN": 9.71}, "at the valence edge": {"HSE06": 9.16, "HISS": 9.47, "r²SCAN": 9.71}, "at mid-gap": {"HSE06": 9.16, "HISS": 9.47, "r²SCAN": 9.71}, "at the conduction edge": {"HSE06": 9.16, "HISS": 9.47, "r²SCAN": 9.71}}, "against 2 separate atoms of interstitial F, as found at one place 8.6 Å into the Si₀.₂₅Ge₀.₇₅": {"at the valence edge, where HSE06 gives that the charge +1": {"HSE06": 4.18, "r²SCAN": 4.22}, "at mid-gap, where HSE06 gives that the charge −1": {"HSE06": 3.81, "r²SCAN": 3.75}, "at the conduction edge, where HSE06 gives that the charge −1": {"HSE06": 2.97, "r²SCAN": 3.27}}}, "reaction_energy_at_mid-gap_eV": {"exchanging atoms with F₂ molecules": {"HSE06": -7.61, "HISS": -8.18, "r²SCAN": -8.0}, "from 2 HF, giving off H₂": {"HSE06": -1.8, "HISS": -2.1, "r²SCAN": -2.36}}, "effect on the gap of Si₀.₂₅Ge₀.₇₅": {"bare, it is neutral across the gap; with the passivant, it is neutral across the gap": ["HSE06", "HISS", "TASK", "r²SCAN"]}, "lowest_held_charges_as_the_Fermi_level_rises_through_that_gap": {"bare": {"HSE06": ["0"], "HISS": ["0"], "TASK": ["0"], "r²SCAN": ["0"]}, "passivated": {"HSE06": ["0"], "HISS": ["0"], "TASK": ["0"], "r²SCAN": ["0"]}}, "charge_transition_levels_eV": {"bare": "No deep level was found.", "passivated": {"+2/0": {"HSE06": -0.79, "HISS": -0.76, "TASK": -0.96, "r²SCAN": -0.9}}}, "agreement_of_the_functionals": {"spread_of_the_binding_energy_at_mid-gap": "0.55 eV, or 6% of HSE06's binding energy", "all_give_the_reaction_with_the_elements_one_sign": true}, "bare_at_mid-gap_in_HSE06": [{"charge": "0", "net_spin_moment_mu_B": 0, "atoms": [{"atom": "Si2", "bonds_angstrom": {"O168": 1.655, "Ge13": 2.406, "Ge12": 2.426, "Si7": 2.442}, "bond_angles_degrees": [102.5, 109.6, 109.8, 109.8, 111.5, 113.0], "iao_charge": 0.57, "iao_charge_in_the_clean_stack": 0.57}, {"atom": "Si7", "bonds_angstrom": {"O180": 1.681, "Si15": 2.359, "Ge16": 2.366, "Si2": 2.442}, "bond_angles_degrees": [100.2, 104.7, 106.1, 107.3, 111.5, 126.6], "iao_charge": 0.5, "iao_charge_in_the_clean_stack": 0.5}], "distances_across_the_defect_angstrom": {"Si2–Si7": 2.44}, "largest_move_of_a_host_atom_angstrom": {"within 5 Å": 0.0, "beyond": 0.01}, "included_correction_for_periodic_images_eV": 0.0}], "passivated_in_HSE06": [{"charge": "+2", "net_spin_moment_mu_B": 0, "atoms": [{"atom": "F213", "bonds_angstrom": {"Si7": 1.572}, "iao_charge": -0.51}, {"atom": "F214", "bonds_angstrom": {"Si7": 1.684}, "iao_charge": -0.49}, {"atom": "Si2", "bonds_angstrom": {"O168": 1.601, "Ge13": 2.399, "Ge12": 2.413}, "bond_angles_degrees": [114.8, 119.8, 121.6], "iao_charge": 0.97, "iao_charge_in_the_clean_stack": 0.57}, {"atom": "Si7", "bonds_angstrom": {"F213": 1.572, "O180": 1.593, "F214": 1.684, "Ge16": 2.343}, "bond_angles_degrees": [103.2, 104.6, 106.2, 107.2, 115.5, 118.7], "iao_charge": 1.51, "iao_charge_in_the_clean_stack": 0.5}, {"atom": "Si15", "bonds_angstrom": {"O111": 1.611, "Ge23": 2.355, "Ge20": 2.385}, "bond_angles_degrees": [117.5, 118.9, 120.8], "iao_charge": 0.78, "iao_charge_in_the_clean_stack": 0.6}], "distances_across_the_defect_angstrom": {"Si2–Si7": 3.61}, "new_bonds_angstrom": {"Si7–F213": 1.57, "Si7–F214": 1.68}, "broken_bonds_angstrom": {"Si2–Si7": 3.61, "Si7–Si15": 3.36}, "largest_move_of_a_host_atom_angstrom": {"within 5 Å": 0.78, "beyond": 0.37}, "localised_orbitals": [{"eV": 0.07, "spin": "both", "filling": 0.0, "share_on_the_near_atoms": 0.59, "largest_shares": {"Si15": 0.37}}, {"eV": 0.6, "spin": "both", "filling": 0.0, "share_on_the_near_atoms": 0.48, "largest_shares": {"Si2": 0.25, "F214": 0.05, "Ge13": 0.04, "Ge18": 0.04}}], "included_correction_for_periodic_images_eV": 0.11}, {"charge": "0", "net_spin_moment_mu_B": 0, "atoms": [{"atom": "F213", "bonds_angstrom": {"Si7": 1.613}, "iao_charge": -0.55}, {"atom": "F214", "bonds_angstrom": {"Si2": 1.63}, "iao_charge": -0.54}, {"atom": "Si2", "bonds_angstrom": {"F214": 1.63, "O168": 1.631, "Ge13": 2.398, "Ge12": 2.399}, "bond_angles_degrees": [96.4, 99.7, 100.5, 115.3, 117.9, 119.9], "iao_charge": 1.1, "iao_charge_in_the_clean_stack": 0.57}, {"atom": "Si7", "bonds_angstrom": {"F213": 1.613, "O180": 1.65, "Ge16": 2.317, "Si15": 2.353}, "bond_angles_degrees": [95.3, 100.9, 101.3, 107.9, 112.4, 132.2], "iao_charge": 1.1, "iao_charge_in_the_clean_stack": 0.5}], "distances_across_the_defect_angstrom": {"Si2–Si7": 4.01}, "new_bonds_angstrom": {"Si2–F214": 1.63, "Si7–F213": 1.61}, "broken_bonds_angstrom": {"Si2–Si7": 4.01}, "largest_move_of_a_host_atom_angstrom": {"within 5 Å": 1.05, "beyond": 0.17}, "included_correction_for_periodic_images_eV": 0.0, "near_atoms_angstrom": {"F214": [-1.0, -0.66, -0.04], "Si7": [1.01, 0.67, 0.08], "O180": [1.11, -0.04, -1.41], "Si15": [-0.64, 2.02, 1.06], "Ge16": [1.95, -0.63, 1.74], "F213": [2.11, 1.84, -0.05], "Si2": [-2.12, -1.85, 0.02], "Si126": [1.47, -1.52, -2.01], "O111": [-1.2, 2.89, -0.22], "O161": [0.12, -2.14, -2.61], "Ge20": [-2.24, 0.86, 2.54], "O168": [-2.32, -2.14, -1.57], "Si6": [3.18, -1.88, 0.24], "Si138": [-1.44, -1.81, -2.9], "Ge13": [-0.87, -3.51, 1.21], "Ge12": [-3.77, -0.6, 1.22], "O163": [4.04, -0.8, -0.61], "Ge24": [3.45, 0.94, 2.81], "O172": [3.74, 1.26, -2.3], "O207": [3.06, 3.69, -1.4], "Si136": [3.79, 2.85, -2.55], "Si8": [3.63, 4.06, 0.08], "Ge11": [4.82, 2.31, 1.25]}}], "higher_forms_with_the_passivant": {"charge 0": {"r²SCAN": [{"eV_higher": 0.12, "net_spin_moment_mu_B": 0, "new_bonds_angstrom": {"Si2–F213": 1.62, "Si7–F214": 1.64}, "broken_bonds_angstrom": {"Si2–Si7": 4.0}}, {"eV_higher": 1.29, "net_spin_moment_mu_B": 0, "new_bonds_angstrom": {"Si7–F213": 1.57, "Si7–F214": 1.62}, "broken_bonds_angstrom": {"Si2–Si7": 3.9, "Si7–Si15": 3.95}}]}}, "charges_tried_and_not_held_with_the_passivant": {"HSE06": {"+1": "a hole lay in the stack's own filled states, wholly or in part"}, "r²SCAN": {"+1": "a hole lay in the stack's own filled states, wholly or in part"}}, "run_times": ["r²SCAN relaxation in our DFT code, 26 runs (212 to 213 atoms): 55 to 650 s each on 16 vCPUs (AMD EPYC, AMD EPYC 9755, AMD EPYC 9R45, Intel Xeon, Intel Xeon 6975P-C).", "search of the defect's forms with the learned potential PET-MAD, 6 runs (212 to 214 atoms): 194 to 289 s each on 16 vCPUs (AMD EPYC, Intel Xeon).", "r²SCAN single point with a search for lower states in our DFT code, 5 runs (212 to 213 atoms): 140 to 406 s each on 16 vCPUs (AMD EPYC, Intel Xeon).", "r²SCAN rough single points on the proposed forms in our DFT code, 11 runs (212 to 214 atoms): 34 to 163 s each on 16 vCPUs (AMD EPYC, Intel Xeon, Intel Xeon 6975P-C).", "relaxations with a learned potential, and not DFT, 12 runs (212 to 214 atoms): 4 to 11 s each on one shared H100.", "HSE06 relaxation in our DFT code, 4 runs (212 to 213 atoms): 303 to 610 s each on 16 vCPUs (AMD EPYC, Intel Xeon).", "HSE06 single point with a search for lower states in our DFT code (212 atoms): 38 s on one H200.", "HSE06 single point with a search for lower states in our DFT code (212 atoms): 576 s on 32 vCPUs (AMD EPYC).", "HISS single point with a search for lower states in our DFT code (212 atoms): 1,431 s on 32 vCPUs (Intel Xeon).", "HISS single point with a search for lower states in our DFT code, 3 runs (212 to 214 atoms): 54 to 64 s each on one H100.", "TASK single point with a search for lower states in our DFT code, 2 runs (212 atoms): 139 to 253 s each on 16 vCPUs (AMD EPYC, Intel Xeon 6975P-C).", "r²SCAN relaxation in our DFT code, 15 runs (212 to 214 atoms): 12 to 28 s each on one H100.", "r²SCAN single point with a search for lower states in our DFT code, 2 runs (214 atoms): 12 to 17 s each on one H100.", "HSE06 relaxation in our DFT code, 3 runs (214 atoms): 16 to 48 s each on one H100.", "HSE06 single point with a search for lower states in our DFT code, 5 runs (213 to 214 atoms): 38 to 43 s each on one H100.", "TASK single point with a search for lower states in our DFT code, 2 runs (214 atoms): 13 to 17 s each on one H100.", "HSE06 relaxation in our DFT code, 2 runs (213 atoms): 580 to 602 s each on 32 vCPUs (AMD EPYC)."]}